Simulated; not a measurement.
{"formula": "Ba5Rh3N3", "space_group": "P-62m", "property": "electric field gradients and quadrupole couplings", "method": {"name": "r²SCAN", "program": "dft", "known_error": "In our tests on 74 crystals, 83 quadrupole couplings of various elements lay typically 10% from the measured ones, and within 25% four times in five, though small ones can be far off."}, "notes": ["The gradients are for atoms at rest. Vzz is the tensor's principal value of largest size. A coupling is the size of eQVzz/h, for the isotope's tabulated quadrupole moment Q (Stone, IAEA, INDC(NDS)-0833, 2021). A site's number counts its element's sites in the structure's order."], "caution": "Some of these results are doubtful; see the notes after them.", "values": {"sites": {"Ba1": {"Vzz_1e21_V_per_m2": 4.72, "asymmetry": 0.0, "isotope": "137Ba", "quadrupole_coupling_size_MHz": 26.9, "highest_NQR_line_MHz": 13.5}, "Ba2": {"Vzz_1e21_V_per_m2": -14.8, "asymmetry": 0.7, "isotope": "137Ba", "quadrupole_coupling_size_MHz": 84.5, "highest_NQR_line_MHz": 45.6}, "Rh": {"Vzz_1e21_V_per_m2": -13.1, "asymmetry": 0.21}, "N": {"Vzz_1e21_V_per_m2": -4.1, "asymmetry": 0.52, "Vzz_axis": "along c (towards a neighbouring Rh)", "isotope": "14N", "quadrupole_coupling_size_MHz": 2.03, "highest_NQR_line_MHz": 1.79}}}, "structure": {"cell": {"a": 8.988, "c": 3.79}, "sites": [["Ba", "2c", "1/3", "2/3", 0], ["Ba", "3f", 0.2525, 0, 0], ["Rh", "3g", 0.6296, 0, 0.5], ["N", "3f", 0.6296, 0, 0]], "relaxed_in": "r²SCAN", "starting_structure": "a guess, made by putting other elements into another crystal's structure, and relaxing or resizing it with learned potentials"}, "ground_state": {"method": "r²SCAN", "program": "dft", "energy_above_hull_meV_per_atom": 5, "magnetic_order": "none"}, "notes_on_the_results": {"notes": ["By Löwdin's projections, N's p orbital along the axis of Vzz holds 1.44 electrons, and the two across it 1.32 each on average. These counts move charge from anions to cations, so they compare only between sites with like neighbours, and to about 0.03 electron. In our tests an imbalance of under 0.2 electron followed the gradient poorly.", "At Ba1, Ba2 and Rh, a coarser mesh of k-points may change the gradient by up to a quarter, or by 0.04 × 10²¹ V/m² where it is small."]}, "run_times": {"this_property": ["r²SCAN single point with electric field gradients (11 atoms, 833 k-points): 11 s on 16 vCPUs (AMD EPYC).", "r²SCAN single point with electric field gradients (11 atoms, 468 k-points): 28 s on 4 vCPUs (AMD EPYC).", "r²SCAN single point (11 atoms, 468 k-points): 44 s on 4 vCPUs (AMD EPYC).", "Together these used 7.7 vCPU-minutes."]}}